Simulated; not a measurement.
{"formula": "LuOI", "space_group": "P4/nmm", "property": "infrared spectrum", "method": {"name": "r²SCAN+rVV10, from the harmonic vibrations at Γ and the Born charges, with the response to a field in r²SCAN", "program": "dft", "known_error": "In our tests of r²SCAN on 200 measured infrared and Raman lines of 41 crystals, half of the frequencies were within 1.6% and nine in ten within 7%, soft ones worst, but no intensity was compared with a measurement."}, "notes": ["By symmetry, the optical modes are 2A1g + B1g + 3Eg, seen in Raman spectra alone; and 2A2u + 2Eu, seen in infrared spectra alone.", "Only a few kinds of bond are examined in naming a mode's motion, so it may also stretch others.", "The lines are at their harmonic, transverse frequencies. Stability away from Γ wasn't calculated. Intensities are areas, averaged over directions and for a mole of the formula as it's written. A relative one has the largest as 100, and is null where symmetry forbids the line. Brackets give the direction of the field that is absorbed. Only the main shares of the kinetic energy are given.", "The values leave out spin–orbit coupling.", "The remaining notes are on the crystal's structure and ground state.", "The gap in r²SCAN+rVV10 is typically 20 to 30% too narrow, by our tests.", "With spin–orbit coupling a gap in r²SCAN+rVV10 is usually too narrow, so it needn't be nearer the real one than the gap without."], "structure": {"origin_choice": 2, "cell": {"a": 3.842, "c": 9.159}, "sites": [["Lu", "2c", 0.25, 0.25, 0.116], ["O", "2a", 0.75, 0.25, 0], ["I", "2c", 0.25, 0.25, 0.6788]], "relaxed_in": "r²SCAN+rVV10", "starting_structure": "a measured one from the Crystallography Open Database"}, "values": {"infrared_active_lines": 4, "strongest_line_cm-1": 377, "its_intensity_km_per_mol": 1156, "total_intensity_km_per_mol": 1568, "highest_polar_longitudinal_frequency_cm-1": 567, "lines": [{"frequency_cm-1": 53, "symmetry": "Eg", "relative_intensity": null, "raman_active": true, "kinetic_energy": "I 100%"}, {"frequency_cm-1": 56, "symmetry": "Eu (⊥ c)", "relative_intensity": 6, "raman_active": false, "kinetic_energy": "I 60%, Lu 38%"}, {"frequency_cm-1": 100, "symmetry": "A1g", "relative_intensity": null, "raman_active": true, "kinetic_energy": "I 94%"}, {"frequency_cm-1": 116, "symmetry": "A2u (∥ c)", "relative_intensity": 1, "raman_active": false, "kinetic_energy": "I 60%, Lu 39%"}, {"frequency_cm-1": 116, "symmetry": "Eg", "relative_intensity": null, "raman_active": true, "kinetic_energy": "Lu 99%"}, {"frequency_cm-1": 177, "symmetry": "A1g", "relative_intensity": null, "raman_active": true, "kinetic_energy": "Lu 94%"}, {"frequency_cm-1": 377, "symmetry": "Eu (⊥ c)", "relative_intensity": 100, "raman_active": false, "kinetic_energy": "O 93%", "motion": "stretches Lu–O"}, {"frequency_cm-1": 388, "symmetry": "B1g", "relative_intensity": null, "raman_active": true, "kinetic_energy": "O 100%", "motion": "stretches Lu–O"}, {"frequency_cm-1": 511, "symmetry": "A2u (∥ c)", "relative_intensity": 28, "raman_active": false, "kinetic_energy": "O 94%", "motion": "stretches Lu–O"}, {"frequency_cm-1": 549, "symmetry": "Eg", "relative_intensity": null, "raman_active": true, "kinetic_energy": "O 99%", "motion": "stretches Lu–O"}]}, "ground_state": {"method": "r²SCAN+rVV10", "program": "dft", "energy_above_hull_meV_per_atom": 0, "magnetic_order": "none"}, "notes_on_the_results": {"notes": ["The Born charges, as means over directions and each element's atoms, are 3.83 for Lu, −2.63 for O and −1.20 for I. A line's dipole needn't follow from the mean Born charges, since their principal values run from 2.90 to 4.29 for Lu and from −1.43 to −0.73 for I."]}, "run_times": {"this_property": ["r²SCAN+rVV10 finite-difference Γ-point phonons with their ground state (6 atoms, 72 k-points): 16 s on 16 vCPUs (AMD EPYC).", "r²SCAN DFPT permittivity and Born charges with their ground state (6 atoms, 72 k-points, further k-points of its own for the field's response): 30 s on 4 vCPUs (AMD EPYC).", "Together these used 6.3 vCPU-minutes."]}}